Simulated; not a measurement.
{"formula": "Cs3SrPu2Cl9", "space_group": "P-3m1", "property": "band gap", "method": {"name": "HSE06, without phonons or spin–orbit coupling", "program": "dft", "known_error": "We have no test on such magnets, and in our tests on four magnetic dioxides of actinides HSE06 missed the measured gap by 0.3 eV on average."}, "notes": ["HSE06 with spin–orbit coupling isn't set up here for magnets.", "Spin–orbit coupling, which is left out, splits a partly filled f shell, and may change this gap markedly.", "The remaining notes are on the crystal's structure and ground state.", "A partly filled 5f shell has several states in r²SCAN, and a calculation can end in one that is up to 0.1 eV per atom above the lowest, with another gap and another ranking of the magnetic orders. In our tests, r²SCAN's volumes for metals with moments on plutonium ran from 6% too small to 10% too large. In our tests, r²SCAN put plutonium's dihalides, Pu₂Cl₅ and Pu₂Br₅ 50 to 150 meV per atom below mixtures of the metal and the trihalide. That is doubtful, since a study of the phase diagram of Pu and PuCl₃ found no lower chloride (Los Alamos report LADC-5728).", "The ground state's moments on plutonium are the spins alone, without the orbital moments that spin–orbit coupling brings. The real moments on plutonium, and their order, may be quite different, and in many such metals they vanish.", "DFT can miss strong correlation in the 5f bands of plutonium, so the real states at the Fermi level may be quite different.", "Without a U, r²SCAN+rVV10 can turn an insulating oxide or halide with moments into a metal.", "r²SCAN+rVV10 can give a metal moments that are too large, or that the real one lacks, and can choose the wrong order."], "caution": "The crystal's structure or ground state is in some doubt; see the notes after the results.", "structure": {"cell": {"a": 7.935, "c": 9.655}, "sites": [["Cs", "1a", 0, 0, 0], ["Cs", "2d", "1/3", "2/3", 0.329], ["Sr", "1b", 0, 0, 0.5], ["Pu", "2d", "1/3", "2/3", 0.8347], ["Cl", "3e", 0.5, 0, 0], ["Cl", "6i", 0.1662, 0.8338, 0.6696]], "relaxed_in": "r²SCAN+rVV10", "starting_structure": "a calculated one from the Alexandria database"}, "values": {"band_gap_eV": 1.1, "gap_type": "direct", "valence_top_at": "Γ", "conduction_bottom_at": "Γ", "least_direct_gap_eV": 1.1, "band_gap_with_spin_orbit_eV": null}, "ground_state": {"method": "r²SCAN+rVV10", "program": "dft", "energy_above_hull_meV_per_atom": 50, "band_gap_eV": 0.0, "band_gap_with_spin_orbit_eV": 0.0, "magnetic_order": "ferromagnetic", "kind_of_order_is_decided_in_this_method": false}, "notes_on_the_results": {"notes": ["Both edges belong to the majority spin.", "The structure was relaxed as a metal's, since r²SCAN+rVV10 leaves it no gap.", "The remaining notes are on the crystal's structure and ground state.", "The magnetic order is undecided, since the lowest states are too close to rank with confidence.", "Spin–orbit coupling takes the ground state's density of states at the Fermi level from 0.04 to 0.29 per eV per atom."]}, "run_times": {"this_property": ["HSE06 single point with band energies (15 atoms, 36 k-points, bands at 3 k-points, spin-polarised): 7.6 min on 16 vCPUs (Intel Xeon).", "HSE06 single point with band energies (15 atoms, 36 k-points, bands at 3 k-points, spin-polarised): 4.2 min on 32 vCPUs (Intel Xeon).", "PBEsol+U single point, 2 runs (15 atoms, 9 k-points, spin-polarised): 15 to 18 s each on 4 vCPUs (Intel Xeon).", "PBEsol+U search for the lowest filling of the orbitals (15 atoms, 9 k-points, spin-polarised, light settings): 42 s on 4 vCPUs (Intel Xeon).", "Together these used 4.4 vCPU-hours."]}}